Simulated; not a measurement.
{"material": "amorphous Er₀.₆La₀.₄O₁.₅ on GaN", "family": "amorphous insulators on GaN and silicon carbide", "design": {"channel": "GaN", "host": "Er", "guest": "La", "share": 0.4, "nitrogen": 0}, "what": "one periodic stack of amorphous Er₀.₆La₀.₄O₁.₅ and GaN(0001), with two interfaces", "formula": "Er24Ga120La16H18N120O69", "method": "Quenched from the melt with the learned potential PET-MAD, and partly relaxed in r²SCAN (our DFT code) with the channel's inner planes held. The barriers use this stack's line-up, HSE06 edges for the channel, and dielectric-dependent PBE0 edges for the vibrating glass. The channel is two mirrored halves, whose backs are capped with hydrogen and face each other across a gap.", "check_against_measurements": {"summary": "Barriers for holes were compared with 18 photoemission values from three groups, mostly of simple oxides on GaN. A change of insulator within one group's values was 0.63 eV off, against 1.03 eV for predicting no change, but among the metal oxides alone it was hardly better than predicting no change. Barriers for electrons failed the same check (1.6 eV off, no better than no change), and oxynitrides, the interface's own dipole and the other properties are unchecked.", "properties": {"barrier for holes": {"bar": "missed, with an error in a change of 0.63 eV, where 0.5 was allowed and predicting no change gives 1.03", "least_change_taken_as_resolved": "0.65 eV"}}, "failed": {"barrier for electrons": "an error in a change of 1.63 eV, against a bar of 0.50 and 1.60 for predicting no change"}}, "known_limit": "Against 12 measured cases on GaN and SiC, ten of this method's conduction edges were within about 0.8 eV, as often high as low. MgO's was about 3 eV too low, and that of an oxide of Al and Ti 1.5 eV too high. So a change in the barrier for electrons between insulators was no better than predicting none. Where our DFT code holds a lanthanide's 4f shell in the core, it uses pslibrary's PAW files with an added f projector. That projector was set by agreement with VASP, so a repeat in VASP isn't wholly independent.", "caveats": ["The learned potential treated Er as Y. DFT has Er with its 4f shell in the core, so the edges leave out any 4f levels.", "By our own rule, a cell is partly crystallised if its cations' strongest Bragg peak is over half a perfect crystal's. Glassy ones have 0.15 to 0.4 of it, and some lie between.", "The hybrid's gaps of these glasses can miss those of real films by about 2 eV either way. Silica's is 9.9 eV against a measured 8.9 (Afanas'ev and Stesmans, 2000), and MgO's barriers on GaN are 2.3 eV for holes and 0.1 for electrons, against a measured 1.2 and 2.8 (Supardan and colleagues, 2019)."], "quench_ps": 13.8, "partly_crystallised": false, "strongest_bragg_peak_of_the_cations": 0.274, "barriers_ev": {"electrons": 1.574, "holes": 0.717}, "r2scan_gap_at_one_k_point_ev": 2.347, "largest_force_left_ev_angstrom": 0.356, "structure_from_learned_potential": {"lattice_angstrom": [[9.567, 5.524, 0.0], [-9.567, 5.524, 0.0], [0.0, 0.0, 47.129]], "sites_fractional": [["Ga", 0.994, 0.4916, 0.5958], ["Ga", 0.1696, 0.8353, 0.5875], ["Ga", 0.0012, 0.0027, 0.5869], ["Ga", 0.1701, 0.3373, 0.5986], ["Ga", 0.3287, 0.67, 0.5969], ["Ga", 0.3377, 0.1728, 0.6005], ["Ga", 0.5051, 0.5066, 0.5984], ["Ga", 0.6659, 0.8282, 0.5939], ["Ga", 0.503, 0.9996, 0.5985], ["Ga", 0.667, 0.3358, 0.6], ["Ga", 0.8408, 0.6652, 0.5965], ["Ga", 0.8352, 0.1654, 0.5977], ["N", 0.1599, 0.6634, 0.5811], ["N", 0.3371, 0.005, 0.5837], ["N", 0.1716, 0.1693, 0.5833], ["N", 0.336, 0.5045, 0.5836], ["N", 0.4988, 0.8333, 0.5824], ["N", 0.5004, 0.3356, 0.5842], ["N", 0.6732, 0.6648, 0.5818], ["N", 0.8327, 0.0, 0.5812], ["N", 0.6679, 0.168, 0.5841], ["N", 0.8309, 0.4963, 0.5821], ["N", 0.0023, 0.8356, 0.5804], ["N", 0.002, 0.3291, 0.5825], ["Ga", 0.1658, 0.6636, 0.5393], ["Ga", 0.3371, 0.004, 0.5404], ["Ga", 0.1709, 0.1705, 0.5403], ["Ga", 0.3345, 0.5008, 0.5415], ["Ga", 0.4991, 0.8334, 0.5408], ["Ga", 0.5014, 0.3347, 0.542], ["Ga", 0.6668, 0.6651, 0.5406], ["Ga", 0.8309, 0.0006, 0.5392], ["Ga", 0.6672, 0.168, 0.5418], ["Ga", 0.8321, 0.4984, 0.5409], ["Ga", 0.9982, 0.8314, 0.5382], ["Ga", 0.0004, 0.3322, 0.541], ["N", 0.0, 0.5, 0.5266], ["N", 0.1667, 0.8333, 0.5266], ["N", 0.0, 0.0, 0.5266], ["N", 0.1667, 0.3333, 0.5266], ["N", 0.3333, 0.6667, 0.5266], ["N", 0.3333, 0.1667, 0.5266], ["N", 0.5, 0.5, 0.5266], ["N", 0.6667, 0.8333, 0.5266], ["N", 0.5, 0.0, 0.5266], ["N", 0.6667, 0.3333, 0.5266], ["N", 0.8333, 0.6667, 0.5266], ["N", 0.8333, 0.1667, 0.5266], ["Ga", 0.0, 0.5, 0.4851], ["Ga", 0.1667, 0.8333, 0.4851], ["Ga", 0.0, 0.0, 0.4851], ["Ga", 0.1667, 0.3333, 0.4851], ["Ga", 0.3333, 0.6667, 0.4851], ["Ga", 0.3333, 0.1667, 0.4851], ["Ga", 0.5, 0.5, 0.4851], ["Ga", 0.6667, 0.8333, 0.4851], ["Ga", 0.5, 0.0, 0.4851], ["Ga", 0.6667, 0.3333, 0.4851], ["Ga", 0.8333, 0.6667, 0.4851], ["Ga", 0.8333, 0.1667, 0.4851], ["N", 0.1667, 0.6667, 0.4715], ["N", 0.3333, 1.0, 0.4715], ["N", 0.1667, 0.1667, 0.4715], ["N", 0.3333, 0.5, 0.4715], ["N", 0.5, 0.8333, 0.4715], ["N", 0.5, 0.3333, 0.4715], ["N", 0.6667, 0.6667, 0.4715], ["N", 0.8333, 1.0, 0.4715], ["N", 0.6667, 0.1667, 0.4715], ["N", 0.8333, 0.5, 0.4715], ["N", 0.0, 0.8333, 0.4715], ["N", 1.0, 0.3333, 0.4715], ["Ga", 0.1667, 0.6667, 0.43], ["Ga", 0.3333, 1.0, 0.43], ["Ga", 0.1667, 0.1667, 0.43], ["Ga", 0.3333, 0.5, 0.43], ["Ga", 0.5, 0.8333, 0.43], ["Ga", 0.5, 0.3333, 0.43], ["Ga", 0.6667, 0.6667, 0.43], ["Ga", 0.8333, 1.0, 0.43], ["Ga", 0.6667, 0.1667, 0.43], ["Ga", 0.8333, 0.5, 0.43], ["Ga", 0.0, 0.8333, 0.43], ["Ga", 1.0, 0.3333, 0.43], ["N", 0.0, 0.5, 0.4164], ["N", 0.1667, 0.8333, 0.4164], ["N", 0.0, 0.0, 0.4164], ["N", 0.1667, 0.3333, 0.4164], ["N", 0.3333, 0.6667, 0.4164], ["N", 0.3333, 0.1667, 0.4164], ["N", 0.5, 0.5, 0.4164], ["N", 0.6667, 0.8333, 0.4164], ["N", 0.5, 0.0, 0.4164], ["N", 0.6667, 0.3333, 0.4164], ["N", 0.8333, 0.6667, 0.4164], ["N", 0.8333, 0.1667, 0.4164], ["Ga", 0.0, 0.5, 0.3749], ["Ga", 0.1667, 0.8333, 0.3749], ["Ga", 0.0, 0.0, 0.3749], ["Ga", 0.1667, 0.3333, 0.3749], ["Ga", 0.3333, 0.6667, 0.3749], ["Ga", 0.3333, 0.1667, 0.3749], ["Ga", 0.5, 0.5, 0.3749], ["Ga", 0.6667, 0.8333, 0.3749], ["Ga", 0.5, 0.0, 0.3749], ["Ga", 0.6667, 0.3333, 0.3749], ["Ga", 0.8333, 0.6667, 0.3749], ["Ga", 0.8333, 0.1667, 0.3749], ["N", 0.1667, 0.6667, 0.3613], ["N", 0.3333, 1.0, 0.3613], ["N", 0.1667, 0.1667, 0.3613], ["N", 0.3333, 0.5, 0.3613], ["N", 0.5, 0.8333, 0.3613], ["N", 0.5, 0.3333, 0.3613], ["N", 0.6667, 0.6667, 0.3613], ["N", 0.8333, 1.0, 0.3613], ["N", 0.6667, 0.1667, 0.3613], ["N", 0.8333, 0.5, 0.3613], ["N", 0.0, 0.8333, 0.3613], ["N", 1.0, 0.3333, 0.3613], ["H", 0.3333, 1.0, 0.3397], ["H", 0.1667, 0.1667, 0.3397], ["H", 0.3333, 0.5, 0.3397], ["H", 0.5, 0.8333, 0.3397], ["H", 0.6667, 0.6667, 0.3397], ["H", 0.6667, 0.1667, 0.3397], ["H", 0.8333, 0.5, 0.3397], ["H", 0.0, 0.8333, 0.3397], ["H", 1.0, 0.3333, 0.3397], ["Ga", 0.9989, 0.4983, 0.9973], ["Ga", 0.1608, 0.8286, 0.9949], ["Ga", 0.9893, 0.9913, 0.9977], ["Ga", 0.168, 0.3331, 0.9973], ["Ga", 0.3327, 0.6684, 0.9999], ["Ga", 0.3289, 0.1604, 0.9988], ["Ga", 0.5014, 0.505, 0.0004], ["Ga", 0.6623, 0.837, 0.0007], ["Ga", 0.4928, 0.9946, 0.9988], ["Ga", 0.6671, 0.3314, 0.0086], ["Ga", 0.8294, 0.6639, 0.9974], ["Ga", 0.8409, 0.172, 0.9992], ["N", 0.1624, 0.6656, 0.0119], ["N", 0.3267, 0.9946, 0.0124], ["N", 0.1616, 0.1622, 0.0114], ["N", 0.3321, 0.4989, 0.013], ["N", 0.4964, 0.8338, 0.0146], ["N", 0.4977, 0.3317, 0.0129], ["N", 0.668, 0.67, 0.0132], ["N", 0.8324, 0.0025, 0.0136], ["N", 0.6658, 0.1625, 0.0129], ["N", 0.8333, 0.5007, 0.0133], ["N", 0.9968, 0.8286, 0.0116], ["N", 0.0046, 0.337, 0.013], ["Ga", 0.1662, 0.6674, 0.0539], ["Ga", 0.3316, 0.9981, 0.0541], ["Ga", 0.1651, 0.166, 0.0539], ["Ga", 0.3322, 0.4998, 0.0547], ["Ga", 0.4994, 0.833, 0.0554], ["Ga", 0.4974, 0.3329, 0.0559], ["Ga", 0.6678, 0.6677, 0.0548], ["Ga", 0.834, 0.0003, 0.0549], ["Ga", 0.6666, 0.1631, 0.0557], ["Ga", 0.8365, 0.5032, 0.0556], ["Ga", 0.0007, 0.8332, 0.0537], ["Ga", 0.0014, 0.3345, 0.0544], ["N", 0.0, 0.5, 0.0687], ["N", 0.1667, 0.8333, 0.0687], ["N", 0.0, 0.0, 0.0687], ["N", 0.1667, 0.3333, 0.0687], ["N", 0.3333, 0.6667, 0.0687], ["N", 0.3333, 0.1667, 0.0687], ["N", 0.5, 0.5, 0.0687], ["N", 0.6667, 0.8333, 0.0687], ["N", 0.5, 0.0, 0.0687], ["N", 0.6667, 0.3333, 0.0687], ["N", 0.8333, 0.6667, 0.0687], ["N", 0.8333, 0.1667, 0.0687], ["Ga", 0.0, 0.5, 0.1102], ["Ga", 0.1667, 0.8333, 0.1102], ["Ga", 0.0, 0.0, 0.1102], ["Ga", 0.1667, 0.3333, 0.1102], ["Ga", 0.3333, 0.6667, 0.1102], ["Ga", 0.3333, 0.1667, 0.1102], ["Ga", 0.5, 0.5, 0.1102], ["Ga", 0.6667, 0.8333, 0.1102], ["Ga", 0.5, 0.0, 0.1102], ["Ga", 0.6667, 0.3333, 0.1102], ["Ga", 0.8333, 0.6667, 0.1102], ["Ga", 0.8333, 0.1667, 0.1102], ["N", 0.1667, 0.6667, 0.1238], ["N", 0.3333, 1.0, 0.1238], ["N", 0.1667, 0.1667, 0.1238], ["N", 0.3333, 0.5, 0.1238], ["N", 0.5, 0.8333, 0.1238], ["N", 0.5, 0.3333, 0.1238], ["N", 0.6667, 0.6667, 0.1238], ["N", 0.8333, 1.0, 0.1238], ["N", 0.6667, 0.1667, 0.1238], ["N", 0.8333, 0.5, 0.1238], ["N", 0.0, 0.8333, 0.1238], ["N", 1.0, 0.3333, 0.1238], ["Ga", 0.1667, 0.6667, 0.1653], ["Ga", 0.3333, 1.0, 0.1653], ["Ga", 0.1667, 0.1667, 0.1653], ["Ga", 0.3333, 0.5, 0.1653], ["Ga", 0.5, 0.8333, 0.1653], ["Ga", 0.5, 0.3333, 0.1653], ["Ga", 0.6667, 0.6667, 0.1653], ["Ga", 0.8333, 1.0, 0.1653], ["Ga", 0.6667, 0.1667, 0.1653], ["Ga", 0.8333, 0.5, 0.1653], ["Ga", 0.0, 0.8333, 0.1653], ["Ga", 1.0, 0.3333, 0.1653], ["N", 0.0, 0.5, 0.1789], ["N", 0.1667, 0.8333, 0.1789], ["N", 0.0, 0.0, 0.1789], ["N", 0.1667, 0.3333, 0.1789], ["N", 0.3333, 0.6667, 0.1789], ["N", 0.3333, 0.1667, 0.1789], ["N", 0.5, 0.5, 0.1789], ["N", 0.6667, 0.8333, 0.1789], ["N", 0.5, 0.0, 0.1789], ["N", 0.6667, 0.3333, 0.1789], ["N", 0.8333, 0.6667, 0.1789], ["N", 0.8333, 0.1667, 0.1789], ["Ga", 0.0, 0.5, 0.2204], ["Ga", 0.1667, 0.8333, 0.2204], ["Ga", 0.0, 0.0, 0.2204], ["Ga", 0.1667, 0.3333, 0.2204], ["Ga", 0.3333, 0.6667, 0.2204], ["Ga", 0.3333, 0.1667, 0.2204], ["Ga", 0.5, 0.5, 0.2204], ["Ga", 0.6667, 0.8333, 0.2204], ["Ga", 0.5, 0.0, 0.2204], ["Ga", 0.6667, 0.3333, 0.2204], ["Ga", 0.8333, 0.6667, 0.2204], ["Ga", 0.8333, 0.1667, 0.2204], ["N", 0.1667, 0.6667, 0.234], ["N", 0.3333, 1.0, 0.234], ["N", 0.1667, 0.1667, 0.234], ["N", 0.3333, 0.5, 0.234], ["N", 0.5, 0.8333, 0.234], ["N", 0.5, 0.3333, 0.234], ["N", 0.6667, 0.6667, 0.234], ["N", 0.8333, 1.0, 0.234], ["N", 0.6667, 0.1667, 0.234], ["N", 0.8333, 0.5, 0.234], ["N", 0.0, 0.8333, 0.234], ["N", 1.0, 0.3333, 0.234], ["H", 0.3333, 1.0, 0.2557], ["H", 0.1667, 0.1667, 0.2557], ["H", 0.3333, 0.5, 0.2557], ["H", 0.5, 0.8333, 0.2557], ["H", 0.6667, 0.6667, 0.2557], ["H", 0.6667, 0.1667, 0.2557], ["H", 0.8333, 0.5, 0.2557], ["H", 0.0, 0.8333, 0.2557], ["H", 1.0, 0.3333, 0.2557], ["O", 0.3426, 0.1687, 0.9596], ["La", 0.3167, 0.1825, 0.733], ["O", 0.6591, 0.8584, 0.9622], ["O", 0.1619, 0.7131, 0.7472], ["O", 0.3745, 0.4085, 0.7864], ["O", 0.1772, 0.336, 0.9574], ["O", 0.5121, 0.5063, 0.9613], ["Er", 0.1416, 0.2881, 0.7928], ["Er", 0.5879, 0.8864, 0.8759], ["O", 0.3487, 0.1796, 0.6397], ["La", 0.5235, 0.2962, 0.8044], ["La", 0.735, 0.879, 0.7278], ["Er", 0.6561, 0.2454, 0.8746], ["O", 0.4772, 0.259, 0.8553], ["O", 0.1208, 0.6788, 0.8344], ["O", 0.9821, 0.8293, 0.83], ["O", 0.5028, 0.2181, 0.6964], ["O", 0.679, 0.8222, 0.632], ["O", 0.2267, 0.6408, 0.6934], ["O", 0.8928, 0.1314, 0.79], ["O", 0.391, 0.3602, 0.9099], ["Er", 0.1007, 0.8425, 0.7164], ["O", 0.5359, 0.7775, 0.6967], ["La", 0.0529, 0.1572, 0.672], ["O", 0.347, 0.6826, 0.9612], ["O", 0.3918, 0.7431, 0.8185], ["O", 0.6493, 0.6848, 0.76], ["La", 0.9242, 0.5911, 0.9229], ["Er", 0.6184, 0.1662, 0.7298], ["O", 0.6622, 0.5311, 0.8246], ["Er", 0.0864, 0.6637, 0.6584], ["O", 0.7872, 0.9621, 0.9026], ["La", 0.3221, 0.5383, 0.6655], ["O", 0.4911, 0.9949, 0.9598], ["O", 0.9262, 0.5513, 0.7841], ["O", 0.3493, 0.3862, 0.7024], ["O", 0.0973, 0.4142, 0.8239], ["Er", 0.3628, 0.532, 0.9336], ["La", 0.2387, 0.5891, 0.8612], ["Er", 0.4559, 0.5172, 0.7421], ["Er", 0.6867, 0.0404, 0.9381], ["O", 0.5244, 0.5327, 0.6377], ["O", 0.8979, 0.6935, 0.6337], ["O", 0.022, 0.3391, 0.6877], ["O", 0.9615, 0.6145, 0.6996], ["O", 0.1567, 0.8199, 0.9548], ["O", 0.6358, 0.1974, 0.7792], ["La", 0.5639, 0.9838, 0.8008], ["La", 0.9607, 0.9447, 0.7898], ["O", 0.8441, 0.7228, 0.8949], ["O", 0.0868, 0.4154, 0.7646], ["Er", 0.5245, 0.3431, 0.9397], ["O", 0.1452, 0.008, 0.8847], ["O", 0.5429, 0.6868, 0.9062], ["O", 0.1361, 0.0673, 0.7052], ["Er", 0.7577, 0.7868, 0.9337], ["La", 0.1461, 0.1107, 0.932], ["Er", 0.0514, 0.4885, 0.7222], ["La", 0.2611, 0.2509, 0.8659], ["O", 0.9782, 0.469, 0.6341], ["O", 0.5861, 0.9575, 0.7482], ["O", 0.8335, 0.9247, 0.6818], ["O", 0.5765, 0.0609, 0.9022], ["La", 0.523, 0.6341, 0.8084], ["O", 0.4986, 0.9913, 0.6376], ["O", 0.9259, 0.8253, 0.7436], ["Er", 0.7533, 0.7173, 0.6603], ["O", 0.8132, 0.6434, 0.9579], ["O", 0.0881, 0.2463, 0.896], ["O", 0.7034, 0.1193, 0.6922], ["O", 0.6818, 0.4207, 0.9059], ["O", 0.3436, 0.9764, 0.7199], ["Er", 0.0173, 0.3501, 0.9285], ["O", 0.6618, 0.5695, 0.696], ["O", 0.834, 0.1442, 0.6369], ["O", 0.37, 0.6456, 0.76], ["Er", 0.5235, 0.3789, 0.6685], ["O", 0.8243, 0.3602, 0.7361], ["La", 0.9227, 0.2314, 0.8519], ["O", 0.8576, 0.1975, 0.9603], ["Er", 0.184, 0.6253, 0.7875], ["O", 0.2853, 0.6765, 0.6341], ["O", 0.6696, 0.3435, 0.6395], ["O", 0.6738, 0.0682, 0.8467], ["Er", 0.8645, 0.3236, 0.7834], ["O", 0.3454, 0.8197, 0.8807], ["Er", 0.6494, 0.9512, 0.662], ["La", 0.6013, 0.5497, 0.8747], ["O", 0.3903, 0.4983, 0.8511], ["O", 0.8846, 0.3456, 0.8924], ["Er", 0.3726, 0.0356, 0.6677], ["O", 0.7949, 0.3529, 0.8317], ["O", 0.9717, 0.4875, 0.9587], ["O", 0.3928, 0.0335, 0.8122], ["O", 0.1614, 0.874, 0.6695], ["Er", 0.8906, 0.5872, 0.826], ["Er", 0.8282, 0.3048, 0.6631], ["Er", 0.9159, 0.9068, 0.8668], ["O", 0.0584, 0.1263, 0.8356], ["Er", 0.3262, 0.8242, 0.9327], ["O", 0.5503, 0.3728, 0.7506], ["Er", 0.3787, 0.7935, 0.7272], ["La", 0.2439, 0.9128, 0.8481], ["O", 0.9616, 0.9651, 0.9586], ["La", 0.7836, 0.5609, 0.7393], ["O", 0.1921, 0.5617, 0.912], ["O", 0.6886, 0.7952, 0.8479], ["O", 0.184, 0.3311, 0.637], ["O", 0.1612, 0.1124, 0.7737]]}, "structure_after_r2scan": {"lattice_angstrom": [[9.567, 5.524, 0.0], [-9.567, 5.524, 0.0], [0.0, 0.0, 47.129]], "sites_fractional": [["Ga", 0.995, 0.4936, 0.5964], ["Ga", 0.1684, 0.8345, 0.5891], ["Ga", 0.0014, 0.0013, 0.5877], ["Ga", 0.1708, 0.3372, 0.6], ["Ga", 0.3311, 0.6669, 0.5985], ["Ga", 0.3397, 0.1729, 0.6001], ["Ga", 0.5047, 0.5055, 0.5978], ["Ga", 0.6634, 0.828, 0.5946], ["Ga", 0.5006, 0.9986, 0.5998], ["Ga", 0.6698, 0.3341, 0.5979], ["Ga", 0.8375, 0.6653, 0.5959], ["Ga", 0.8349, 0.1649, 0.5977], ["N", 0.1634, 0.6645, 0.5823], ["N", 0.3365, 0.004, 0.5838], ["N", 0.1718, 0.1691, 0.5836], ["N", 0.3353, 0.5022, 0.5836], ["N", 0.4967, 0.8331, 0.5829], ["N", 0.5025, 0.3357, 0.5836], ["N", 0.671, 0.6659, 0.5814], ["N", 0.8325, 0.9989, 0.5816], ["N", 0.6668, 0.1646, 0.5838], ["N", 0.8329, 0.4981, 0.5817], ["N", 0.0023, 0.8349, 0.5801], ["N", 0.0026, 0.3299, 0.583], ["Ga", 0.1663, 0.664, 0.5402], ["Ga", 0.3367, 0.0033, 0.5409], ["Ga", 0.1707, 0.1706, 0.5407], ["Ga", 0.3341, 0.5006, 0.5418], ["Ga", 0.4984, 0.8334, 0.5414], ["Ga", 0.5014, 0.3348, 0.5418], ["Ga", 0.6666, 0.6655, 0.5406], ["Ga", 0.8309, 0.0003, 0.5397], ["Ga", 0.6666, 0.1667, 0.5418], ["Ga", 0.8327, 0.4989, 0.5407], ["Ga", 0.9988, 0.8316, 0.5385], ["Ga", 0.0007, 0.3324, 0.5415], ["N", 0.0, 0.5, 0.5266], ["N", 0.1667, 0.8333, 0.5266], ["N", 0.0, 0.0, 0.5266], ["N", 0.1667, 0.3333, 0.5266], ["N", 0.3333, 0.6667, 0.5266], ["N", 0.3333, 0.1667, 0.5266], ["N", 0.5, 0.5, 0.5266], ["N", 0.6667, 0.8333, 0.5266], ["N", 0.5, 0.0, 0.5266], ["N", 0.6667, 0.3333, 0.5266], ["N", 0.8333, 0.6667, 0.5266], ["N", 0.8333, 0.1667, 0.5266], ["Ga", 0.0, 0.5, 0.4851], ["Ga", 0.1667, 0.8333, 0.4851], ["Ga", 0.0, 0.0, 0.4851], ["Ga", 0.1667, 0.3333, 0.4851], ["Ga", 0.3333, 0.6667, 0.4851], ["Ga", 0.3333, 0.1667, 0.4851], ["Ga", 0.5, 0.5, 0.4851], ["Ga", 0.6667, 0.8333, 0.4851], ["Ga", 0.5, 0.0, 0.4851], ["Ga", 0.6667, 0.3333, 0.4851], ["Ga", 0.8333, 0.6667, 0.4851], ["Ga", 0.8333, 0.1667, 0.4851], ["N", 0.1667, 0.6667, 0.4715], ["N", 0.3333, 1.0, 0.4715], ["N", 0.1667, 0.1667, 0.4715], ["N", 0.3333, 0.5, 0.4715], ["N", 0.5, 0.8333, 0.4715], ["N", 0.5, 0.3333, 0.4715], ["N", 0.6667, 0.6667, 0.4715], ["N", 0.8333, 1.0, 0.4715], ["N", 0.6667, 0.1667, 0.4715], ["N", 0.8333, 0.5, 0.4715], ["N", 0.0, 0.8333, 0.4715], ["N", 1.0, 0.3333, 0.4715], ["Ga", 0.1667, 0.6667, 0.43], ["Ga", 0.3333, 1.0, 0.43], ["Ga", 0.1667, 0.1667, 0.43], ["Ga", 0.3333, 0.5, 0.43], ["Ga", 0.5, 0.8333, 0.43], ["Ga", 0.5, 0.3333, 0.43], ["Ga", 0.6667, 0.6667, 0.43], ["Ga", 0.8333, 1.0, 0.43], ["Ga", 0.6667, 0.1667, 0.43], ["Ga", 0.8333, 0.5, 0.43], ["Ga", 0.0, 0.8333, 0.43], ["Ga", 1.0, 0.3333, 0.43], ["N", 0.0, 0.5, 0.4164], ["N", 0.1667, 0.8333, 0.4164], ["N", 0.0, 0.0, 0.4164], ["N", 0.1667, 0.3333, 0.4164], ["N", 0.3333, 0.6667, 0.4164], ["N", 0.3333, 0.1667, 0.4164], ["N", 0.5, 0.5, 0.4164], ["N", 0.6667, 0.8333, 0.4164], ["N", 0.5, 0.0, 0.4164], ["N", 0.6667, 0.3333, 0.4164], ["N", 0.8333, 0.6667, 0.4164], ["N", 0.8333, 0.1667, 0.4164], ["Ga", 0.0, 0.5, 0.3749], ["Ga", 0.1667, 0.8333, 0.3749], ["Ga", 0.0, 0.0, 0.3749], ["Ga", 0.1667, 0.3333, 0.3749], ["Ga", 0.3333, 0.6667, 0.3749], ["Ga", 0.3333, 0.1667, 0.3749], ["Ga", 0.5, 0.5, 0.3749], ["Ga", 0.6667, 0.8333, 0.3749], ["Ga", 0.5, 0.0, 0.3749], ["Ga", 0.6667, 0.3333, 0.3749], ["Ga", 0.8333, 0.6667, 0.3749], ["Ga", 0.8333, 0.1667, 0.3749], ["N", 0.1667, 0.6667, 0.3613], ["N", 0.3333, 1.0, 0.3613], ["N", 0.1667, 0.1667, 0.3613], ["N", 0.3333, 0.5, 0.3613], ["N", 0.5, 0.8333, 0.3613], ["N", 0.5, 0.3333, 0.3613], ["N", 0.6667, 0.6667, 0.3613], ["N", 0.8333, 1.0, 0.3613], ["N", 0.6667, 0.1667, 0.3613], ["N", 0.8333, 0.5, 0.3613], ["N", 0.0, 0.8333, 0.3613], ["N", 1.0, 0.3333, 0.3613], ["H", 0.3333, 1.0, 0.3397], ["H", 0.1667, 0.1667, 0.3397], ["H", 0.3333, 0.5, 0.3397], ["H", 0.5, 0.8333, 0.3397], ["H", 0.6667, 0.6667, 0.3397], ["H", 0.6667, 0.1667, 0.3397], ["H", 0.8333, 0.5, 0.3397], ["H", 0.0, 0.8333, 0.3397], ["H", 1.0, 0.3333, 0.3397], ["Ga", 0.0003, 0.4985, 0.9973], ["Ga", 0.1619, 0.8303, 0.9953], ["Ga", 0.9895, 0.9915, 0.9972], ["Ga", 0.1679, 0.3336, 0.9967], ["Ga", 0.3336, 0.6695, 0.9988], ["Ga", 0.3296, 0.161, 0.9988], ["Ga", 0.5016, 0.5071, 0.0004], ["Ga", 0.663, 0.8372, 0.0002], ["Ga", 0.4953, 0.9963, 0.9988], ["Ga", 0.6689, 0.333, 0.0082], ["Ga", 0.8301, 0.6653, 0.9974], ["Ga", 0.8407, 0.1718, 0.9985], ["N", 0.1639, 0.6666, 0.0119], ["N", 0.3289, 0.996, 0.0125], ["N", 0.1622, 0.1629, 0.0113], ["N", 0.3315, 0.4999, 0.0128], ["N", 0.4971, 0.834, 0.0143], ["N", 0.4991, 0.3335, 0.0127], ["N", 0.6687, 0.671, 0.0134], ["N", 0.8328, 0.0029, 0.0133], ["N", 0.6674, 0.1641, 0.0129], ["N", 0.8351, 0.5021, 0.0133], ["N", 0.9976, 0.8298, 0.0118], ["N", 0.0043, 0.3362, 0.0127], ["Ga", 0.1665, 0.6674, 0.0536], ["Ga", 0.3318, 0.9981, 0.054], ["Ga", 0.1648, 0.1661, 0.0535], ["Ga", 0.3318, 0.4999, 0.0543], ["Ga", 0.4994, 0.8329, 0.055], ["Ga", 0.4975, 0.3331, 0.0555], ["Ga", 0.6679, 0.6681, 0.0547], ["Ga", 0.8341, 0.0006, 0.0545], ["Ga", 0.6667, 0.1632, 0.0554], ["Ga", 0.8368, 0.5036, 0.0554], ["Ga", 0.0006, 0.8334, 0.0536], ["Ga", 0.0014, 0.3343, 0.0541], ["N", 0.0, 0.5, 0.0687], ["N", 0.1667, 0.8333, 0.0687], ["N", 0.0, 0.0, 0.0687], ["N", 0.1667, 0.3333, 0.0687], ["N", 0.3333, 0.6667, 0.0687], ["N", 0.3333, 0.1667, 0.0687], ["N", 0.5, 0.5, 0.0687], ["N", 0.6667, 0.8333, 0.0687], ["N", 0.5, 0.0, 0.0687], ["N", 0.6667, 0.3333, 0.0687], ["N", 0.8333, 0.6667, 0.0687], ["N", 0.8333, 0.1667, 0.0687], ["Ga", 0.0, 0.5, 0.1102], ["Ga", 0.1667, 0.8333, 0.1102], ["Ga", 0.0, 0.0, 0.1102], ["Ga", 0.1667, 0.3333, 0.1102], ["Ga", 0.3333, 0.6667, 0.1102], ["Ga", 0.3333, 0.1667, 0.1102], ["Ga", 0.5, 0.5, 0.1102], ["Ga", 0.6667, 0.8333, 0.1102], ["Ga", 0.5, 0.0, 0.1102], ["Ga", 0.6667, 0.3333, 0.1102], ["Ga", 0.8333, 0.6667, 0.1102], ["Ga", 0.8333, 0.1667, 0.1102], ["N", 0.1667, 0.6667, 0.1238], ["N", 0.3333, 1.0, 0.1238], ["N", 0.1667, 0.1667, 0.1238], ["N", 0.3333, 0.5, 0.1238], ["N", 0.5, 0.8333, 0.1238], ["N", 0.5, 0.3333, 0.1238], ["N", 0.6667, 0.6667, 0.1238], ["N", 0.8333, 1.0, 0.1238], ["N", 0.6667, 0.1667, 0.1238], ["N", 0.8333, 0.5, 0.1238], ["N", 0.0, 0.8333, 0.1238], ["N", 1.0, 0.3333, 0.1238], ["Ga", 0.1667, 0.6667, 0.1653], ["Ga", 0.3333, 1.0, 0.1653], ["Ga", 0.1667, 0.1667, 0.1653], ["Ga", 0.3333, 0.5, 0.1653], ["Ga", 0.5, 0.8333, 0.1653], ["Ga", 0.5, 0.3333, 0.1653], ["Ga", 0.6667, 0.6667, 0.1653], ["Ga", 0.8333, 1.0, 0.1653], ["Ga", 0.6667, 0.1667, 0.1653], ["Ga", 0.8333, 0.5, 0.1653], ["Ga", 0.0, 0.8333, 0.1653], ["Ga", 1.0, 0.3333, 0.1653], ["N", 0.0, 0.5, 0.1789], ["N", 0.1667, 0.8333, 0.1789], ["N", 0.0, 0.0, 0.1789], ["N", 0.1667, 0.3333, 0.1789], ["N", 0.3333, 0.6667, 0.1789], ["N", 0.3333, 0.1667, 0.1789], ["N", 0.5, 0.5, 0.1789], ["N", 0.6667, 0.8333, 0.1789], ["N", 0.5, 0.0, 0.1789], ["N", 0.6667, 0.3333, 0.1789], ["N", 0.8333, 0.6667, 0.1789], ["N", 0.8333, 0.1667, 0.1789], ["Ga", 0.0, 0.5, 0.2204], ["Ga", 0.1667, 0.8333, 0.2204], ["Ga", 0.0, 0.0, 0.2204], ["Ga", 0.1667, 0.3333, 0.2204], ["Ga", 0.3333, 0.6667, 0.2204], ["Ga", 0.3333, 0.1667, 0.2204], ["Ga", 0.5, 0.5, 0.2204], ["Ga", 0.6667, 0.8333, 0.2204], ["Ga", 0.5, 0.0, 0.2204], ["Ga", 0.6667, 0.3333, 0.2204], ["Ga", 0.8333, 0.6667, 0.2204], ["Ga", 0.8333, 0.1667, 0.2204], ["N", 0.1667, 0.6667, 0.234], ["N", 0.3333, 1.0, 0.234], ["N", 0.1667, 0.1667, 0.234], ["N", 0.3333, 0.5, 0.234], ["N", 0.5, 0.8333, 0.234], ["N", 0.5, 0.3333, 0.234], ["N", 0.6667, 0.6667, 0.234], ["N", 0.8333, 1.0, 0.234], ["N", 0.6667, 0.1667, 0.234], ["N", 0.8333, 0.5, 0.234], ["N", 0.0, 0.8333, 0.234], ["N", 1.0, 0.3333, 0.234], ["H", 0.3333, 1.0, 0.2557], ["H", 0.1667, 0.1667, 0.2557], ["H", 0.3333, 0.5, 0.2557], ["H", 0.5, 0.8333, 0.2557], ["H", 0.6667, 0.6667, 0.2557], ["H", 0.6667, 0.1667, 0.2557], ["H", 0.8333, 0.5, 0.2557], ["H", 0.0, 0.8333, 0.2557], ["H", 1.0, 0.3333, 0.2557], ["O", 0.3436, 0.1687, 0.9599], ["La", 0.3145, 0.1944, 0.7331], ["O", 0.66, 0.856, 0.9619], ["O", 0.1644, 0.7167, 0.746], ["O", 0.3661, 0.4097, 0.792], ["O", 0.1759, 0.3366, 0.957], ["O", 0.5075, 0.5105, 0.9616], ["Er", 0.1358, 0.2954, 0.7937], ["Er", 0.5879, 0.8913, 0.8729], ["O", 0.3626, 0.1859, 0.6388], ["La", 0.5316, 0.3092, 0.8067], ["La", 0.7382, 0.8788, 0.7277], ["Er", 0.6511, 0.2389, 0.8779], ["O", 0.4896, 0.2792, 0.8583], ["O", 0.1296, 0.6872, 0.8307], ["O", 0.9866, 0.8344, 0.8321], ["O", 0.4999, 0.2304, 0.697], ["O", 0.6613, 0.8192, 0.6326], ["O", 0.2377, 0.6328, 0.6966], ["O", 0.877, 0.1485, 0.7951], ["O", 0.3876, 0.3588, 0.9111], ["Er", 0.1023, 0.8329, 0.7147], ["O", 0.5364, 0.7818, 0.6964], ["La", 0.0528, 0.1601, 0.6724], ["O", 0.3457, 0.6839, 0.9603], ["O", 0.4443, 0.7885, 0.8349], ["O", 0.6458, 0.6908, 0.7596], ["La", 0.9244, 0.5889, 0.9241], ["Er", 0.6134, 0.1627, 0.7285], ["O", 0.6728, 0.549, 0.8265], ["Er", 0.1134, 0.6492, 0.6612], ["O", 0.7843, 0.9531, 0.9026], ["La", 0.3581, 0.547, 0.6715], ["O", 0.4984, 0.9975, 0.9599], ["O", 0.9282, 0.56, 0.7837], ["O", 0.3243, 0.4017, 0.7137], ["O", 0.1065, 0.4214, 0.826], ["Er", 0.3593, 0.5334, 0.933], ["La", 0.2416, 0.5984, 0.8628], ["Er", 0.4391, 0.5193, 0.7517], ["Er", 0.6881, 0.0327, 0.9373], ["O", 0.5283, 0.528, 0.6369], ["O", 0.8859, 0.7014, 0.6327], ["O", 0.0133, 0.3373, 0.6883], ["O", 0.9728, 0.6097, 0.6994], ["O", 0.1597, 0.8245, 0.9556], ["O", 0.6293, 0.2044, 0.7774], ["La", 0.57, 0.998, 0.8016], ["La", 0.9482, 0.9568, 0.7959], ["O", 0.8423, 0.7193, 0.8949], ["O", 0.0808, 0.4211, 0.7655], ["Er", 0.5177, 0.347, 0.9413], ["O", 0.1456, 0.0168, 0.8838], ["O", 0.5445, 0.6818, 0.9067], ["O", 0.1743, 0.0718, 0.6971], ["Er", 0.751, 0.7803, 0.9331], ["La", 0.146, 0.1094, 0.9315], ["Er", 0.0478, 0.4837, 0.7225], ["La", 0.2584, 0.2587, 0.8651], ["O", 0.9803, 0.4748, 0.6345], ["O", 0.5919, 0.9649, 0.7472], ["O", 0.832, 0.9314, 0.6803], ["O", 0.5729, 0.0488, 0.9024], ["La", 0.5339, 0.6546, 0.8142], ["O", 0.4902, 0.9914, 0.639], ["O", 0.921, 0.815, 0.7364], ["Er", 0.7493, 0.7241, 0.6593], ["O", 0.8104, 0.6434, 0.9583], ["O", 0.082, 0.2392, 0.8955], ["O", 0.699, 0.1276, 0.6908], ["O", 0.679, 0.4115, 0.9096], ["O", 0.3556, 0.9731, 0.7183], ["Er", 0.0139, 0.3431, 0.9275], ["O", 0.6595, 0.5606, 0.6907], ["O", 0.8311, 0.1437, 0.6369], ["O", 0.3758, 0.6741, 0.7694], ["Er", 0.5458, 0.3727, 0.6627], ["O", 0.8192, 0.3603, 0.7356], ["La", 0.9169, 0.2328, 0.8499], ["O", 0.8541, 0.1921, 0.9594], ["Er", 0.1648, 0.625, 0.7866], ["O", 0.2962, 0.6599, 0.6365], ["O", 0.6815, 0.3383, 0.6371], ["O", 0.6681, 0.083, 0.8482], ["Er", 0.8535, 0.331, 0.7825], ["O", 0.3145, 0.8195, 0.8858], ["Er", 0.6436, 0.955, 0.6627], ["La", 0.6003, 0.5335, 0.8773], ["O", 0.3995, 0.5112, 0.8536], ["O", 0.8746, 0.3354, 0.8928], ["Er", 0.361, 0.0385, 0.6703], ["O", 0.7954, 0.3641, 0.829], ["O", 0.974, 0.4821, 0.9589], ["O", 0.3981, 0.0498, 0.8138], ["O", 0.1679, 0.8547, 0.6682], ["Er", 0.8947, 0.5959, 0.8254], ["Er", 0.8343, 0.3053, 0.6625], ["Er", 0.9158, 0.9059, 0.8693], ["O", 0.0652, 0.1331, 0.8319], ["Er", 0.3307, 0.8355, 0.9335], ["O", 0.5383, 0.3855, 0.7523], ["Er", 0.3826, 0.7963, 0.7295], ["La", 0.2441, 0.9178, 0.8492], ["O", 0.9615, 0.9644, 0.9582], ["La", 0.7698, 0.5579, 0.7354], ["O", 0.183, 0.5458, 0.9118], ["O", 0.7252, 0.8449, 0.8431], ["O", 0.1859, 0.3271, 0.6383], ["O", 0.1271, 0.1177, 0.7702]]}, "definitions": "The barrier for holes is the channel's valence edge less the insulator's, and that for electrons is the insulator's conduction edge less the channel's. By our own rule, the glass's valence edge passes over one filled level for every 20 anions, which in oxides usually puts it 0.2 to 0.7 eV under the highest, and with nitrogen can put it further. Its conduction edge passes over up to as many empty levels that are spread over fewer than ten atoms.", "run_times": ["r²SCAN and HSE06 on the channel's crystal in our DFT code (4 atoms): 11 s on 16 vCPUs (Intel Xeon).", "melt, quench and vibrations of the glass with PET-MAD, 6 runs (95 atoms): 1,516 to 1,742 s each on 4 vCPUs (AMD EPYC).", "r²SCAN relaxation of the glass in our DFT code, 6 runs (95 atoms): 236 to 958 s each on 16 vCPUs (Intel Xeon).", "levels of the glass in our DFT code, once with HSE06 and twice with dielectric-dependent PBE0, 6 runs (95 atoms): 348 to 632 s each on 16 vCPUs (Intel Xeon).", "melt and quench of the insulator on the channel with PET-MAD, 10 runs (277 atoms): 1,313 to 5,399 s each on 16 vCPUs (AMD EPYC).", "r²SCAN relaxation of the stack in our DFT code, 10 runs (367 atoms): 609 to 1,323 s each on 16 vCPUs (Intel Xeon)."]}